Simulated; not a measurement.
{"formula": "ScPdSn2", "space_group": "P4/mmm", "property": "relaxed structure and formation energy", "method": {"name": "r²SCAN", "program": "dft", "known_error": "On alloys and other crystals with few anions or none in our tests, it missed measured formation enthalpies by 0.05 eV per atom and volumes by 1.5% on average. Its competing phases and elements may have used any of our builds. Put on one zero, their energies agreed within 0.13 meV per atom in nine of ten, but about one magnetic run in fifty ended in another state."}, "notes": ["A learned potential took the relaxation's first steps, and DFT finished it. No distortion of lower symmetry was looked for, except any that an order of spins or orbitals brings, so the crystal may be unstable against one.", "The values with spin–orbit coupling rest on a further run, with no atom moved. All the others leave it out.", "The hull is built from a list of measured and predicted phases of these elements, in the same method. Most of those were relaxed by a learned potential and then loosely by DFT, which in a few left the potential's cell as it was.", "In our tests the cohesive energies of 22 transition metals missed by 0.4 eV per atom on average, and a compound carries its elements' errors in proportion.", "The states at the Fermi level are averaged over about 0.1 eV.", "The formation energy is relative to hcp Sc (ferromagnetic in r²SCAN, unlike the real metal; the moments lower that metal by about 40 meV per Sc atom), fcc Pd (ferromagnetic in r²SCAN, unlike the real metal; the moments lower that metal by about 10 meV per Pd atom) and grey Sn.", "Our list of phases has no other structure of this formula, so none was compared.", "r²SCAN puts grey tin, the reference for Sn, about 0.1 eV per atom too far below white tin, the metal (against the real difference in Mehl et al., arXiv:2010.07168). So a metal's formation energy can be about 0.1 eV too high for each Sn atom, as our fit to measured intermetallics also finds, with a wide scatter. That changes its energy above the hull only where elemental Sn is a competing phase."], "values": {"formation_energy_eV_per_atom": -0.538, "energy_above_hull_meV_per_atom": 121, "cohesive_energy_eV_per_atom": 4.2, "band_gap_eV": 0.0, "states_at_fermi_level_per_eV_per_atom": 0.47, "unenhanced_sommerfeld_coefficient_mJ_per_K2_per_mol_of_atoms": 1.11, "density_g_per_cm3": 8.0, "volume_Å3_per_atom": 20.18, "magnetic_order": "none", "formation_energy_with_spin_orbit_eV_per_atom": -0.534, "band_gap_with_spin_orbit_eV": 0.0, "states_at_fermi_level_with_spin_orbit_per_eV_per_atom": 0.48, "dimensions_of_bonding": 3, "is_polar": false, "nearest_neighbours_Å": {"Pd–Sn": 3.02, "Sc–Sn": 3.02}, "neighbours": {"Sc": "8 Sn at 3.02 Å and 4 Pd at 3.13 Å [cuboctahedron]", "Pd": "8 Sn at 3.02 Å and 4 Sc at 3.13 Å [cuboctahedron]", "Sn": "4 Sc at 3.02 Å, 4 Pd at 3.02 Å and 4 Sn at 3.13 Å [cuboctahedron]"}, "lowest_mixture_of_other_formulas": [{"formula": "ScPdSn", "space_group": "P-62c", "share_of_atoms": 0.75, "formation_energy_eV_per_atom": -0.879, "structure_is_from": "the Materials Project"}, {"formula": "Sn", "share_of_atoms": 0.25}], "energy_above_that_mixture_meV_per_atom": 121}, "structure": {"cell": {"a": 4.427, "c": 4.118}, "sites": [["Sc", "1a", 0, 0, 0], ["Pd", "1c", 0.5, 0.5, 0], ["Sn", "2e", 0, 0.5, 0.5]], "relaxed_in": "r²SCAN", "before_relaxation": {"source": "a calculated one from the Alexandria database", "space_group": "P4/mmm", "cell": {"a": 4.445, "c": 4.155}, "sites": [["Sc", "1a", 0, 0, 0], ["Pd", "1c", 0.5, 0.5, 0], ["Sn", "2e", 0, 0.5, 0.5]]}}, "notes_on_the_results": {"notes": ["No lower state came from starting with parallel or opposed spins."]}, "run_times": {"relaxation_and_ground_state": ["The learned potential PET-MAD, first guess at the structure, which DFT may not use (4 atoms): 13 s on 4 vCPUs (AMD EPYC).", "r²SCAN single point, 9 runs: from 7 s (4 atoms, 384 k-points, spin-polarised, light settings) to 21 s (8 atoms, 192 k-points, spin-polarised, light settings) on 4 vCPUs (Intel Xeon), summing to 1.7 min.", "r²SCAN relaxation (4 atoms, 432 k-points, 4 steps): 15 s on 4 vCPUs (Intel Xeon).", "r²SCAN relaxation (4 atoms, 2,560 k-points, 4 steps): 13 s on 16 vCPUs (Intel Xeon).", "r²SCAN single point with band energies (4 atoms, 588 k-points, bands at 258 k-points): 10 s on 4 vCPUs (Intel Xeon).", "r²SCAN single point with density of states (4 atoms, 2,000 k-points): 23 s on 4 vCPUs (Intel Xeon).", "r²SCAN+SOC single point with density of states (4 atoms, 2,000 k-points): 36 s on 16 vCPUs (Intel Xeon).", "Together these used 24 vCPU-minutes."]}}